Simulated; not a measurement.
{"formula": "NiPt3Cu12", "space_group": "P4/mmm", "property": "relaxed structure and formation energy", "method": {"name": "r²SCAN", "program": "dft", "known_error": "On alloys and other crystals with few anions or none in our tests, it missed measured formation enthalpies by 0.05 eV per atom and volumes by 1.5% on average. Its competing phases and elements may have used any of our builds. Put on one zero, their energies agreed within 0.13 meV per atom in nine of ten, but about one magnetic run in fifty ended in another state."}, "notes": ["A learned potential took the relaxation's first steps, and DFT finished it. No distortion of lower symmetry was looked for, except any that an order of spins or orbitals brings, so the crystal may be unstable against one.", "The values with spin–orbit coupling rest on a further run, with no atom moved. All the others leave it out.", "The hull is built from a list of measured and predicted phases of these elements, in the same method. Most of those were relaxed by a learned potential and then loosely by DFT, which in a few left the potential's cell as it was.", "In our tests the cohesive energies of 22 transition metals missed by 0.4 eV per atom on average, and a compound carries its elements' errors in proportion.", "The states at the Fermi level are averaged over about 0.1 eV.", "A label such as Pt1 counts that element's sites, in the structure's order.", "The formation energy is relative to ferromagnetic fcc Ni, fcc Pt and fcc Cu.", "Our list of phases has no other structure of this formula, so none was compared."], "values": {"formation_energy_eV_per_atom": -0.106, "energy_above_hull_meV_per_atom": 16, "cohesive_energy_eV_per_atom": 4.38, "band_gap_eV": 0.0, "states_at_fermi_level_per_eV_per_atom": 0.44, "unenhanced_sommerfeld_coefficient_mJ_per_K2_per_mol_of_atoms": 1.04, "density_g_per_cm3": 12.0, "volume_Å3_per_atom": 12.17, "magnetic_order": "none", "formation_energy_with_spin_orbit_eV_per_atom": -0.099, "band_gap_with_spin_orbit_eV": 0.0, "states_at_fermi_level_with_spin_orbit_per_eV_per_atom": 0.47, "dimensions_of_bonding": 3, "is_polar": false, "nearest_neighbours_Å": {"Cu–Cu": 2.49, "Ni–Cu": 2.49, "Pt–Cu": 2.59}, "neighbours": {"Ni": "12 Cu (8 at 2.49 and 4 at 2.59 Å) [cuboctahedron]", "Pt1 and Pt2": "12 Cu at 2.59 to 2.61 Å [cuboctahedron]", "Cu1": "8 Cu at 2.49 Å and 4 Ni at 2.59 Å [cuboctahedron]", "Cu2, Cu3 and Cu5": "4 Pt at 2.59 to 2.61 Å and 8 Cu at 2.59 to 2.61 Å [cuboctahedron]", "Cu4": "2 Ni at 2.49 Å, 8 Cu (2 at 2.49, 4 at 2.59 and 2 at 2.60 Å) and 2 Pt at 2.61 Å [cuboctahedron]"}, "shortest_distances_of_other_pairs_Å": {"Ni–Pt": 3.54, "Ni–Ni": 3.67, "Pt–Pt": 3.67}, "lowest_mixture_of_other_formulas": [{"formula": "PtCu3", "space_group": "P4/mmm", "share_of_atoms": 0.562, "formation_energy_eV_per_atom": -0.16, "structure_is_by_analogy": true}, {"formula": "PtCu7", "space_group": "Fm-3m", "share_of_atoms": 0.375, "formation_energy_eV_per_atom": -0.088, "structure_is_from": "Alexandria"}, {"formula": "Ni", "share_of_atoms": 0.062}], "energy_above_that_mixture_meV_per_atom": 16}, "structure": {"cell": {"a": 3.666, "c": 14.487}, "sites": [["Ni", "1a", 0, 0, 0], ["Pt", "1b", 0, 0, 0.5], ["Pt", "2g", 0, 0, 0.2442], ["Cu", "1c", 0.5, 0.5, 0], ["Cu", "1d", 0.5, 0.5, 0.5], ["Cu", "2h", 0.5, 0.5, 0.2438], ["Cu", "4i", 0, 0.5, 0.1164], ["Cu", "4i", 0, 0.5, 0.3721]], "relaxed_in": "r²SCAN", "before_relaxation": {"source": "a calculated one from the Alexandria database", "space_group": "P4/mmm", "cell": {"a": 3.703, "c": 14.701}, "sites": [["Ni", "1a", 0, 0, 0], ["Pt", "1b", 0, 0, 0.5], ["Pt", "2g", 0, 0, 0.2445], ["Cu", "1c", 0.5, 0.5, 0], ["Cu", "1d", 0.5, 0.5, 0.5], ["Cu", "2h", 0.5, 0.5, 0.2443], ["Cu", "4i", 0, 0.5, 0.117], ["Cu", "4i", 0, 0.5, 0.3723]]}}, "notes_on_the_results": {"notes": ["The relaxed crystal is itself among the listed phases, one from Alexandria.", "No lower state came from starting with parallel or opposed spins."]}, "run_times": {"relaxation_and_ground_state": ["The learned potential PET-OMat, first guess at the structure, which DFT may not use (16 atoms): 12 s on 4 vCPUs (AMD EPYC).", "r²SCAN single point, 7 runs (16 atoms): from 25 s (196 k-points, light settings) to 61 s (196 k-points, spin-polarised, light settings) on 4 vCPUs (Intel Xeon), summing to 5.1 min.", "r²SCAN single point, 5 runs: from 17 s (32 atoms, 100 k-points, spin-polarised, light settings) to 69 s (32 atoms, 128 k-points, spin-polarised, light settings) on 16 vCPUs, summing to 3.2 min.", "r²SCAN relaxation (16 atoms, 196 k-points, 6 steps): 17 s on 16 vCPUs (Intel Xeon).", "r²SCAN single point with band energies (16 atoms, 256 k-points, bands at 130 k-points): 28 s on 16 vCPUs (Intel Xeon).", "r²SCAN single point with density of states (16 atoms, 98 k-points, 784-point k-mesh for the density of states): 16 s on 16 vCPUs (Intel Xeon).", "r²SCAN+SOC single point with density of states (16 atoms, 98 k-points, 784-point k-mesh for the density of states): 59 s on 16 vCPUs (Intel Xeon).", "Together these used 1.7 vCPU-hours."]}}